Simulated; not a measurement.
{"formula": "Cs5NbS4Br2", "space_group": "Amm2", "property": "spin–orbit splittings at the band edges", "method": {"name": "r²SCAN with spin–orbit coupling", "program": "dft", "known_error": "In our tests on 11 semiconductors with no atom heavier than tellurium, r²SCAN's split-off energies were typically 5% under the measured ones (in Carrier and Wei, arXiv:cond-mat/0403409), while its gaps are usually too narrow, and its spin splittings have had only one test against measurement (Sakano et al., arXiv:1205.3005)."}, "notes": ["The bands, and so the gap, were made self-consistent with spin–orbit coupling, with no atom moved.", "Coordinates of k are in the reciprocal axes of the conventional cell.", "The remaining notes are on the crystal's structure and ground state.", "The gap in r²SCAN+rVV10 is typically 20 to 30% too narrow, by our tests."], "values": {"r²SCAN_gap_without_the_coupling_eV": 2.99, "r²SCAN_gap_with_the_coupling_eV": 2.99, "valence_top_at": "near k = (0, 0.58, 0.42)", "conduction_bottom_at": "zone-boundary point k = (0.5, 1, 0)", "valence_spin_splitting_meV": 3, "valence_spin_splitting_coefficient_α_eV_Å": "under 0.05", "conduction_spin_splitting_meV": 0, "conduction_spin_splitting_coefficient_α_eV_Å": "under 0.05"}, "structure": {"cell": {"a": 10.505, "b": 11.506, "c": 8.184}, "sites": [["Cs", "2a", 0, 0, 0], ["Cs", "8f", 0.2701, 0.1865, 0.457], ["Nb", "2b", 0.5, 0, 0.9358], ["S", "4c", 0.321, 0, 0.0954], ["S", "4e", 0.5, 0.1582, 0.768], ["Br", "4d", 0, 0.2267, 0.7125]], "relaxed_in": "r²SCAN+rVV10", "starting_structure": "a calculated one from the Alexandria database"}, "ground_state": {"method": "r²SCAN+rVV10", "program": "dft", "energy_above_hull_meV_per_atom": 76, "magnetic_order": "none"}, "notes_on_the_results": {"notes": ["Without the coupling, the valence edge at the zone-boundary point k = (0, 0.5, 0.5) has three levels within 261 meV. With it, the second pair of levels there lies 118 meV lower than the first, and the third 265 meV lower. The closest fit to one threefold level has a split-off energy of 39 meV. That doesn't count as a value, since unrelated levels can fit so small an energy by chance.", "Without the coupling, the conduction edge isn't a threefold level that lies clear of the other bands, so it gets no split-off energy.", "Spins at the valence edge: the band's two branches lie 2.7 meV apart. The edge lies 0.078 Å⁻¹ from the zone-boundary point k = (0, 0.5, 0.5), where time reversal makes them meet, and under 1 meV higher than the band there. Near that point they have no splitting that is linear in k, or one with a coefficient under 0.05 eV Å. The fit gives about 0.021, which is too small to be resolved here.", "Spins at the conduction edge: the band's two branches lie within 1 meV of each other. Near the zone-boundary point k = (0.5, 1, 0) they have no splitting that is linear in k, or one with a coefficient under 0.05 eV Å. The fit gives about 0.011, which is too small to be resolved here."]}, "run_times": {"this_property": ["r²SCAN single point, 2 runs (12 atoms): 12 s (24 k-points) and 27 s (96 k-points) on 4 vCPUs (Intel Xeon).", "r²SCAN single point with band energies, 2 runs (12 atoms, 24 k-points): 11 s (bands at 39 k-points) and 17 s (bands at 46 k-points) on 16 vCPUs (Intel Xeon).", "r²SCAN single point with band energies (12 atoms, 24 k-points, bands at 7 k-points): 25 s on 4 vCPUs (Intel Xeon).", "r²SCAN+SOC single point with band energies (12 atoms, 24 k-points, with a search for the band edges over many further k-points): 96 s on 16 vCPUs (Intel Xeon).", "Together these used 37 vCPU-minutes."]}}